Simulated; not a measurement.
{"case": "S in place of As at the interface of Pt(001) on GaAs(001)", "method": "The results below are calculated by density functional theory, and not measured. Each follows the name of its functional. The learned potential PET-MAD relaxed 64 starting structures. From its lowest, forms found in other regions and displacements of the best, r²SCAN in our DFT code (PAW, 500 eV, Gaussian smearing of 0.1 eV) relaxed 14 to 0.02 eV/Å on a shifted 3×3 k-mesh, and gave the listed sites' values on 5×5. The slab has a dipole correction. Its two ends are held, at the distance that PET-MAD's relaxation or else the clean cell gave, unless r²SCAN's stress across it was over 0.3 GPa and so reset that. HSE06, also in our DFT code, ran on the whole cell at r²SCAN's structures. Its value is its difference from r²SCAN on 2×2, added to r²SCAN's. Taking that on 2×2 with another shift instead moves the energies and shifts that are given by up to 0.09 eV. For 3 of HSE06's sites our DFT code warned that a state with a gap or unpaired electrons might lie lower, which wasn't pursued. Band edges are the bulk crystal's in the same functional, placed in the cell by the potential at its atoms. For the lower density, only each region's lowest site, and any undistorted rival of a distorted one, were relaxed again by r²SCAN in a wider cell, with spin where they had it and values on 3×3. The meshes leave a change of under about 0.03 eV between the densities unresolved. A site has spin only where a moment is given. Nothing has spin–orbit coupling.", "check_against_measurements": "Too few measurements were found to check this method on compounds: r²SCAN missed 5 measured shifts of the barrier, all but one by hydrogen at an unknown density, by 0.06 eV (root mean square), against 0.14 eV for guessing no change. At contacts on Si and Ge the same method failed its checks of both segregation energies and shifts. No measurement tested a segregation or partition energy at a contact on a compound, which site is lowest, the barriers themselves, or any value in HSE06 or at the lower density.", "numerical_checks": "In 24 cases at contacts, r²SCAN single points in VASP came within 0.08 eV of our DFT code's for one segregation energy each and any shift, and a finer k-mesh moved those by up to 0.04 eV. A longer search found no lower site for that energy but for a form of Se in Si that only a dense sheet can take. A slab thinner by a fifth moved four dopants' energies at one contact by up to 0.07 eV from the semiconductor's interior and 0.13 eV from the metal's.", "limits": "This is one ordered interface at 0 K, with one dopant atom in each cell. It has no steps, dislocations, vacancies, clusters or second phases, which can dominate a real sample, and nothing tests whether so much of the dopant would dissolve.", "interface": "Calculated figures here are r²SCAN's, unless another method is named. Pt (fcc, space group Fm-3m, with a = 3.94 Å before straining) is laid with its (001) face on GaAs(001), and its [1 0 0] direction along the semiconductor's [1 1 0]. The semiconductor has r²SCAN's own lattice, and the contact is strained to fit it, by +1.7% both along that direction and across it. That leaves it under a mean tension of 1.9 GPa, which a relaxed film lacks. That stress lowers a dopant's energy inside the contact by about 0.06 eV for each 5 Å³ that it adds, and does the opposite for one that shrinks the crystal. This orientation was picked because it fits a small cell, and needn't be the one in which a real film grows. The GaAs ends in a plane of 4 Ga. The next plane has 8 Pt, and the one over it 8 Pt. The bonds from the semiconductor to the contact, up to 1.2 times the sum of the covalent radii, are 16 Ga–Pt of 2.54 to 2.59 Å and 2 As–Pt of 2.69 Å. The slab has 30 Å of the semiconductor under 16 Å of the contact. The contact's far face is held on the strained crystal's sites, and is bare. The clean slab is calculated without spin, though r²SCAN would give the contact moments of up to 0.4 μB an atom, which the real metal lacks. Hydrogen closes 6 of the 8 bonds of the semiconductor's far face, and lone pairs fill the rest. The learned potential PET-MAD searched over where each crystal ends and how the two lie, with single atoms of Pt added or removed, and r²SCAN relaxed 10 of its lowest structures. The lowest of those was taken, with chemical potentials in the middle of their range. Short anneals with that potential then found no lower arrangement of the same atoms. The search may have missed a lower structure, and kept only abrupt ones, so any mixing or further reaction of the two crystals is left out. The structure wasn't compared with a measured one.", "definitions": "The segregation energy is that of the cell with S on the lowest site found at the interface, less that with it on the lowest found in one side's interior, both in place of As. It is negative where the dopant prefers the interface, which reaches from about 5.3 Å under the boundary to 3.7 Å over it. The boundary is the height at which GaAs, below, meets Pt. The energies in sites count from that lowest site at the interface. Every cell is neutral and has one dopant, so in an interior too the dopants form a sheet. Its carriers can pass to the other side, 1 to 2 nm away, so that reference isn't a bulk crystal's at a set Fermi level. The shift is the doped cell's barrier for electrons less the clean cell's, from the electrostatic potential at the deep atoms of each side, so that it includes any band bending in the first 1 to 2 nm. The barrier for holes changes by as much the other way. A barrier lies between the Fermi level and a band edge of bulk GaAs, and is negative where the Fermi level is in that band. It wasn't tried in place of Ga or Pt or as an interstitial, where it may lie lower.", "warnings": ["HSE06 had a coarse k-mesh here, on which other contacts' shifts were up to about 0.1 eV off.", "Inside GaAs the dopant trades some charge with Pt, which lowers that reference by an amount that depends on its depth and density.", "Some of these results are doubtful; see the notes after them."], "dopant_density_in_1e14_per_cm2": 1.56, "segregation_energy_eV": {"from the interior of GaAs": {"r2SCAN": -1.18, "HSE06": -1.27}}, "electron_barrier_shift_eV": {"r2SCAN": -0.2, "HSE06": -0.22}, "lowest_site_at_the_interface": {"relaxed_in": "r2SCAN", "place": "the second atomic layer of GaAs", "sort": "in place of As", "height_over_the_boundary_A": -2.5, "neighbours": "4 Ga at 2.39 to 2.55 Å", "replaces_atom": 101, "moved_off_that_site_A": 0.5}, "barriers_eV": {"r2SCAN": {"clean": {"for electrons": 0.59, "for holes": 0.37}, "doped": {"for electrons": 0.39, "for holes": 0.57}}, "HSE06": {"clean": {"for electrons": 0.84, "for holes": 0.51}, "doped": {"for electrons": 0.62, "for holes": 0.73}}}, "at_a_lower_density_in_r2SCAN": {"dopant_density_in_1e14_per_cm2": 0.78, "segregation_energy_eV": {"from the interior of GaAs": -1.09}, "electron_barrier_shift_eV": -0.04, "neighbours_at_the_interface": "4 Ga at 2.36 to 2.59 Å"}, "sites": [{"relaxed_in": "r2SCAN", "place": "the interior of GaAs", "sort": "in place of As", "height_over_the_boundary_A": -16.4, "neighbours": "4 Ga at 2.48 to 2.49 Å", "replaces_atom": 38, "counts_as_the_interface": false, "energy_eV": {"r2SCAN": 1.18, "HSE06": 1.27}, "raises_the_upper_ends_levels_against_the_lowers_by_eV": {"r2SCAN": 1.15}}, {"relaxed_in": "r2SCAN", "place": "the eighth atomic layer of GaAs", "sort": "in place of As", "height_over_the_boundary_A": -10.8, "neighbours": "4 Ga at 2.46 to 2.52 Å", "replaces_atom": 42, "counts_as_the_interface": false, "energy_eV": {"r2SCAN": 0.89}, "raises_the_upper_ends_levels_against_the_lowers_by_eV": {"r2SCAN": 1.05}}, {"relaxed_in": "r2SCAN", "place": "the fourth atomic layer of GaAs", "sort": "in place of As", "height_over_the_boundary_A": -5.1, "neighbours": "4 Ga at 2.44 to 2.53 Å", "replaces_atom": 79, "counts_as_the_interface": true, "energy_eV": {"r2SCAN": 0.39, "HSE06": 0.34}, "electron_barrier_shift_eV": {"r2SCAN": -0.45, "HSE06": -0.47}}, {"relaxed_in": "r2SCAN", "place": "the second atomic layer of GaAs", "sort": "in place of As", "height_over_the_boundary_A": -2.5, "neighbours": "4 Ga at 2.39 to 2.55 Å", "replaces_atom": 101, "moved_off_that_site_A": 0.5, "counts_as_the_interface": true, "energy_eV": {"r2SCAN": 0.0, "HSE06": 0.0}, "electron_barrier_shift_eV": {"r2SCAN": -0.2, "HSE06": -0.22}}], "change_in_an_electrons_potential_energy": {"about": "In r²SCAN, with the dopant on that lowest site: the median over the other atoms in slices of 4 Å, against the deep atoms of GaAs.", "height_over_the_boundary_A": [-30, -26, -22, -18, -14, -10, -7, -2, 2, 6, 9, 13, 16], "eV": [0.0, 0.0, 0.0, 0.0, 0.0, 0.0, -0.02, -0.07, 0.19, 0.2, 0.2, 0.2, 0.2]}, "structures": {"about": "Cartesian positions in Å, both relaxed in r²SCAN. The doped one has the lowest site at the interface, and began from PET-MAD's relaxed structure. Atoms count from 1.", "cell": [[8.0141, 0.0, 0.0], [0.0, 8.0141, 0.0], [0.0, 0.0, 60.8403]], "boundary_z": 38.16, "held_atoms": [1, 2, 8, 9, 15, 16, 22, 23, 29, 30, 31, 32, 33, 34, 123, 124, 129, 130, 135, 136, 141, 142, 147, 148, 153, 154, 159, 160, 165, 166], "clean": ["As 1.995 0.055 7.341", "Ga 4.171 4.026 8.948", "As 3.997 6.024 10.361", "Ga 6.001 1.984 11.778", "As 6.001 4.008 13.180", "Ga -0.001 0.003 14.614", "As 8.004 2.006 16.031", "As 1.994 3.874 7.729", "Ga 3.824 0.018 8.948", "As 3.997 2.017 10.360", "Ga 6.001 6.032 11.780", "As 6.001 0.002 13.211", "Ga 7.995 4.010 14.614", "As 8.004 6.013 16.031", "As 6.002 7.880 7.730", "Ga 7.831 4.026 8.948", "As 8.005 6.025 10.361", "Ga 1.994 2.025 11.780", "As 1.994 4.009 13.212", "Ga 3.989 0.003 14.614", "As 3.998 2.006 16.031", "As 6.001 4.060 7.341", "Ga 0.165 0.019 8.948", "As 8.005 2.018 10.361", "Ga 1.994 5.991 11.779", "As 1.994 0.001 13.181", "Ga 4.007 4.010 14.614", "As 3.998 6.013 16.031", "H 1.994 6.561 7.213", "H 1.994 4.654 6.445", "H 1.993 2.507 7.095", "H 6.002 6.513 7.095", "H 6.001 0.646 6.446", "H 6.001 2.552 7.217", "Ga 1.994 6.011 17.447", "As 1.994 0.003 18.863", "Ga 3.996 4.010 20.285", "As 3.994 6.013 21.703", "Ga 6.001 2.006 23.114", "As 6.001 4.010 24.529", "Ga 7.995 0.003 25.956", "As 7.990 2.006 27.374", "Ga 1.994 6.013 28.763", "As 1.994 0.003 30.169", "Ga 3.955 4.010 31.629", "Ga 1.994 2.009 17.448", "As 1.994 4.010 18.867", "Ga 3.994 0.003 20.285", "As 3.994 2.006 21.702", "Ga 6.001 6.014 23.114", "As 6.001 0.003 24.530", "Ga 7.995 4.010 25.956", "As 7.990 6.013 27.374", "Ga 1.994 2.006 28.763", "As 1.994 4.010 30.169", "Ga 3.955 0.003 31.629", "Ga 6.001 6.016 17.451", "As 6.001 0.003 18.871", "Ga 8.005 4.010 20.285", "As 8.007 6.013 21.703", "Ga 1.994 2.007 23.127", "As 1.994 4.010 24.548", "Ga 4.006 0.003 25.956", "As 4.012 2.006 27.374", "Ga 6.001 6.013 28.821", "As 6.001 0.003 30.251", "Ga 0.032 4.010 31.629", "Ga 6.001 2.004 17.450", "As 6.001 4.010 18.867", "Ga 8.007 0.003 20.285", "As 8.007 2.006 21.702", "Ga 1.994 6.013 23.127", "As 1.994 0.003 24.547", "Ga 4.006 4.010 25.956", "As 4.012 6.013 27.374", "Ga 6.001 2.006 28.821", "As 6.001 4.010 30.251", "Ga 0.032 0.003 31.629", "As 3.927 6.013 33.047", "Ga 6.000 2.006 34.329", "As 6.000 4.010 35.696", "Ga 7.819 0.003 37.338", "Pt 7.984 2.006 38.904", "Pt 6.000 2.006 40.954", "Pt 3.981 2.006 42.836", "Pt 3.919 0.003 40.898", "Pt 1.993 0.003 42.835", "Pt 1.993 0.002 38.725", "As 3.927 2.006 33.047", "Ga 6.000 6.013 34.329", "As 6.000 0.003 35.696", "Ga 7.819 4.010 37.338", "Pt 7.983 6.014 38.904", "Pt 6.000 6.013 40.954", "Pt 3.981 6.014 42.836", "Pt 3.919 4.010 40.898", "Pt 1.993 4.010 42.835", "Pt 1.993 4.011 38.725", "As 0.059 6.013 33.047", "Ga 1.993 2.006 34.605", "As 1.993 4.010 36.041", "Ga 4.181 0.003 37.338", "Pt 4.016 2.006 38.904", "Pt 1.993 2.006 40.847", "Pt 0.005 2.006 42.836", "Pt 0.067 0.003 40.898", "Pt 6.000 0.003 42.812", "Pt 6.000 0.003 39.110", "As 0.059 2.006 33.047", "Ga 1.993 6.013 34.606", "As 1.993 0.003 36.041", "Ga 4.181 4.010 37.338", "Pt 4.017 6.013 38.904", "Pt 1.993 6.013 40.847", "Pt 0.005 6.014 42.836", "Pt 0.067 4.010 40.898", "Pt 6.000 4.010 42.812", "Pt 6.000 4.010 39.110", "Pt 6.000 2.006 44.730", "Pt 4.005 2.006 46.669", "Pt 1.993 2.007 48.607", "Pt 8.002 2.007 50.527", "Pt 6.000 2.006 52.421", "Pt 3.997 2.006 54.340", "Pt 3.995 0.003 44.751", "Pt 1.993 0.003 46.679", "Pt 8.006 0.003 48.605", "Pt 6.000 0.003 50.523", "Pt 3.996 0.003 52.421", "Pt 1.993 0.003 54.340", "Pt 6.000 6.014 44.730", "Pt 4.005 6.014 46.669", "Pt 1.993 6.014 48.607", "Pt 8.002 6.014 50.527", "Pt 6.000 6.014 52.421", "Pt 3.997 6.014 54.340", "Pt 3.995 4.010 44.751", "Pt 1.993 4.010 46.679", "Pt 8.006 4.010 48.605", "Pt 6.000 4.010 50.523", "Pt 3.996 4.010 52.421", "Pt 1.993 4.010 54.340", "Pt 1.993 2.006 44.754", "Pt 7.995 2.006 46.669", "Pt 6.000 2.007 48.611", "Pt 3.997 2.007 50.527", "Pt 1.993 2.006 52.421", "Pt 8.004 2.006 54.340", "Pt 8.005 0.003 44.751", "Pt 6.000 0.003 46.675", "Pt 3.994 0.003 48.605", "Pt 1.993 0.003 50.526", "Pt 8.004 0.003 52.421", "Pt 6.000 0.003 54.340", "Pt 1.993 6.014 44.754", "Pt 7.995 6.014 46.669", "Pt 6.000 6.014 48.611", "Pt 3.997 6.014 50.527", "Pt 1.993 6.014 52.421", "Pt 8.004 6.014 54.340", "Pt 8.005 4.010 44.751", "Pt 6.000 4.010 46.675", "Pt 3.994 4.010 48.605", "Pt 1.993 4.010 50.526", "Pt 8.004 4.010 52.421", "Pt 6.000 4.010 54.340"], "doped": ["As 1.995 0.055 7.308", "Ga 4.171 4.026 8.915", "As 3.998 6.024 10.330", "Ga 6.002 1.984 11.748", "As 6.002 4.008 13.152", "Ga 0.000 0.002 14.586", "As 8.006 2.005 16.005", "As 1.994 3.874 7.696", "Ga 3.824 0.018 8.915", "As 3.998 2.017 10.329", "Ga 6.002 6.032 11.750", "As 6.002 0.002 13.183", "Ga 7.997 4.009 14.586", "As 8.006 6.013 16.005", "As 6.002 7.880 7.696", "Ga 7.831 4.026 8.915", "As 8.005 6.025 10.329", "Ga 1.995 2.024 11.749", "As 1.995 4.008 13.182", "Ga 3.989 0.002 14.586", "As 3.998 2.005 16.005", "As 6.001 4.060 7.308", "Ga 0.165 0.019 8.914", "As 8.005 2.018 10.329", "Ga 1.994 5.991 11.748", "As 1.995 0.001 13.151", "Ga 4.007 4.009 14.586", "As 3.998 6.013 16.005", "H 1.994 6.561 7.180", "H 1.994 4.654 6.412", "H 1.993 2.507 7.062", "H 6.002 6.513 7.062", "H 6.001 0.646 6.412", "H 6.001 2.552 7.184", "Ga 1.995 6.010 17.425", "As 1.996 0.002 18.843", "Ga 4.002 4.009 20.261", "As 4.002 6.011 21.681", "Ga 6.004 2.005 23.105", "As 6.004 4.008 24.528", "Ga 8.016 0.001 25.935", "As 8.019 2.001 27.358", "Ga 1.998 6.014 28.799", "As 1.998 0.001 30.233", "Ga 4.039 4.009 31.601", "Ga 1.995 2.008 17.425", "As 1.996 4.009 18.846", "Ga 4.000 0.002 20.263", "As 4.002 2.006 21.681", "Ga 6.004 6.012 23.105", "As 6.004 0.001 24.525", "Ga 8.014 4.008 25.943", "As 8.019 6.016 27.358", "Ga 1.998 2.003 28.799", "As 1.997 4.009 30.222", "Ga 4.026 0.002 31.633", "Ga 6.002 6.015 17.423", "As 6.003 0.002 18.844", "Ga 8.004 4.009 20.261", "As 8.005 6.011 21.681", "Ga 1.997 2.007 23.096", "As 1.998 4.008 24.517", "Ga 3.993 0.001 25.935", "As 3.991 2.001 27.359", "Ga 6.005 6.021 28.756", "As 6.005 0.001 30.184", "Ga -0.045 4.009 31.601", "Ga 6.002 2.003 17.423", "As 6.003 4.009 18.839", "Ga 8.006 0.002 20.263", "As 8.005 2.006 21.681", "Ga 1.997 6.010 23.096", "As 1.997 0.001 24.509", "Ga 3.996 4.008 25.943", "As 3.991 6.016 27.359", "Ga 6.005 1.996 28.756", "As 6.004 4.008 30.148", "Ga -0.030 0.002 31.635", "As 4.071 5.995 33.037", "Ga 6.003 2.004 34.599", "As 6.005 4.009 36.021", "Ga 8.166 0.003 37.346", "Pt 8.017 2.003 38.887", "Pt 5.998 2.011 40.860", "Pt 4.007 2.005 42.843", "Pt 4.059 0.004 40.901", "Pt 1.991 0.004 42.819", "Pt 1.991 0.003 39.108", "As 4.072 2.023 33.037", "Ga 6.003 6.015 34.599", "As 6.001 0.002 36.018", "Ga 8.179 4.010 37.378", "Pt 8.017 6.017 38.888", "Pt 5.998 6.010 40.861", "Pt 4.007 6.016 42.843", "Pt 4.049 4.010 40.905", "Pt 1.991 4.010 42.821", "Pt 1.990 4.011 39.085", "As -0.078 5.994 33.038", "Ga 1.998 2.003 34.303", "S 1.999 4.010 35.600", "Ga 3.833 0.003 37.346", "Pt 3.978 2.004 38.887", "Pt 1.991 2.010 40.951", "Pt -0.025 2.005 42.843", "Pt -0.077 0.004 40.901", "Pt 5.998 0.004 42.829", "Pt 5.998 0.003 38.774", "As -0.077 2.023 33.038", "Ga 1.997 6.018 34.304", "As 1.994 0.003 35.712", "Ga 3.820 4.011 37.379", "Pt 3.978 6.017 38.888", "Pt 1.991 6.011 40.952", "Pt -0.025 6.016 42.843", "Pt -0.068 4.010 40.905", "Pt 5.998 4.010 42.834", "Pt 5.996 4.011 38.792", "Pt 5.999 2.008 44.752", "Pt 3.992 2.006 46.671", "Pt 1.992 2.007 48.609", "Pt 8.004 2.006 50.527", "Pt 6.000 2.007 52.421", "Pt 3.997 2.007 54.340", "Pt 3.996 0.004 44.754", "Pt 1.992 0.003 46.678", "Pt 8.000 0.003 48.605", "Pt 6.000 0.003 50.528", "Pt 3.996 0.003 52.421", "Pt 1.993 0.003 54.340", "Pt 5.999 6.013 44.751", "Pt 3.992 6.015 46.671", "Pt 1.992 6.014 48.609", "Pt 8.004 6.014 50.527", "Pt 6.000 6.014 52.421", "Pt 3.997 6.014 54.340", "Pt 3.994 4.011 44.756", "Pt 1.992 4.011 46.678", "Pt 8.001 4.010 48.605", "Pt 6.000 4.010 50.527", "Pt 3.996 4.010 52.421", "Pt 1.993 4.010 54.340", "Pt 1.992 2.008 44.740", "Pt 8.006 2.006 46.671", "Pt 5.999 2.007 48.609", "Pt 3.995 2.006 50.527", "Pt 1.993 2.007 52.421", "Pt 8.004 2.007 54.340", "Pt 8.002 0.004 44.754", "Pt 5.999 0.004 46.680", "Pt 3.998 0.003 48.605", "Pt 1.992 0.003 50.522", "Pt 8.004 0.003 52.421", "Pt 6.000 0.003 54.340", "Pt 1.992 6.013 44.739", "Pt 8.005 6.015 46.671", "Pt 5.999 6.013 48.609", "Pt 3.995 6.014 50.527", "Pt 1.993 6.014 52.421", "Pt 8.004 6.014 54.340", "Pt 8.003 4.011 44.757", "Pt 5.999 4.010 46.680", "Pt 3.998 4.010 48.605", "Pt 1.993 4.010 50.523", "Pt 8.004 4.010 52.421", "Pt 6.000 4.010 54.340"]}, "notes_on_the_results": {"warnings": ["In r²SCAN a site about halfway to the interior of GaAs differs from the like site there by −0.29 eV, so that reference depends on its depth or its neighbours."]}, "run_times": ["r²SCAN relaxation in our DFT code, 20 runs (166 atoms): 454 to 1,210 s each on 16 vCPUs (AMD EPYC).", "search of the dopant's sites with the learned potential PET-MAD (166 atoms): 240 s on 16 vCPUs (AMD EPYC).", "r²SCAN single point in our DFT code, 13 runs (166 to 332 atoms): 341 to 2,010 s each on 32 vCPUs (AMD EPYC).", "HSE06 single point in our DFT code, 4 runs (166 atoms): 486 to 569 s each on 32 vCPUs (AMD EPYC).", "r²SCAN single point in our DFT code, 8 runs (166 atoms): 151 to 227 s each on 16 vCPUs (AMD EPYC).", "run in our DFT code that needed a larger machine, 4 runs (166 atoms): 567 to 718 s each on 32 vCPUs (AMD EPYC).", "run in our DFT code that needed a larger machine (166 atoms): 490 s on 60 vCPUs (AMD EPYC).", "HSE06 single point in our DFT code, 4 runs (166 atoms): 512 to 768 s each on 60 vCPUs (AMD EPYC, Intel Xeon).", "r²SCAN relaxation in our DFT code, 5 runs (332 atoms): 482 to 1,979 s each on 32 vCPUs (AMD EPYC).", "r²SCAN band edges of a bulk crystal in our DFT code, 2 runs (2 atoms): 5 to 7 s each on 16 vCPUs (AMD EPYC).", "HSE06 band edges of a bulk crystal in our DFT code (2 atoms): 8 s on 16 vCPUs (AMD EPYC)."]}